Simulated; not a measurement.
{"formula": "Sc3AlO6", "space_group": "R-3", "property": "Seebeck coefficient against doping and temperature", "of": {"carriers": "electrons"}, "method": {"name": "Boltzmann equation at a constant relaxation time, on HSE06's bands with spin–orbit coupling, as our own script fitted them to its levels and r²SCAN's", "program": "The DFT code and BoltzTraP2 26.3.1"}, "notes": ["BoltzTraP2 interpolated the bands from 204 k-points that symmetry leaves distinct, and misses further points near the edges by about 2 meV.", "Each mass is that of one parabolic band with as many electrons and the same conductivity or Seebeck coefficient.", "The values without an axis are for grains of all orientations side by side.", "While one sign of carrier conducts, the coefficient depends on how the relaxation time changes with energy, and not on its length. The second set of values has scattering in proportion to the density of states, which in doped crystals missed measurements by more, nearly always falling short, and sometimes had the wrong sign.", "Doping only moves the Fermi level in the static crystal's bands, which is crude at 10²¹ per cm³. Phonon drag and polarons are left out, and whether the crystal can be so doped or so heated isn't calculated.", "The remaining notes are on the crystal's structure and ground state.", "The gap in r²SCAN is typically 20 to 30% too narrow, by our tests."], "caution": "Some of these results are doubtful; see the notes after them.", "structure": {"cell": {"a": 8.681, "c": 10.098}, "sites": [["Sc", "18f", 0.0423, 0.2679, 0.205], ["Al", "3a", 0, 0, 0], ["Al", "3b", 0, 0, 0.5], ["O", "18f", 0.0269, 0.1846, 0.8843], ["O", "18f", 0.0263, 0.202, 0.4011]], "relaxed_in": "r²SCAN", "starting_structure": "a calculated one from the Alexandria database"}, "values": {"net_doping_per_cm3": [1e+18, 1e+19, 1e+20, 1e+21], "seebeck_coefficient_microvolt_per_K": {"300 K": [-649, -451, -261, -121], "600 K": [-771, -573, -377, -196], "900 K": [-826, -628, -430, -238]}, "seebeck_coefficient_with_scattering_by_density_of_states_microvolt_per_K": {"300 K": [-570, -372, -182, -36], "600 K": [-680, -482, -286, -116], "900 K": [-756, -558, -361, -181]}, "seebeck_coefficient_by_axis_microvolt_per_K": {"a": {"300 K": [-653, -456, -267, -137], "600 K": [-788, -590, -394, -214], "900 K": [-841, -642, -445, -251]}, "c": {"300 K": [-644, -447, -255, -102], "600 K": [-747, -549, -353, -169], "900 K": [-801, -603, -405, -214]}}, "conductivity_over_relaxation_time_1e18_per_ohm_m_s": {"300 K": [0.0092, 0.092, 0.9, 7.7], "600 K": [0.0072, 0.072, 0.71, 6.5], "900 K": [0.0059, 0.059, 0.59, 5.6]}, "conductivity_over_relaxation_time_by_axis_1e18_per_ohm_m_s": {"a": {"300 K": [0.0072, 0.072, 0.71, 6.3], "600 K": [0.0062, 0.062, 0.62, 5.9], "900 K": [0.0055, 0.055, 0.55, 5.3]}, "c": {"300 K": [0.013, 0.13, 1.3, 10], "600 K": [0.0092, 0.091, 0.9, 7.7], "900 K": [0.0067, 0.067, 0.66, 6.0]}}, "fermi_level_above_the_conduction_band_bottom_eV": {"300 K": [-0.13, -0.07, 0.0, 0.09], "600 K": [-0.33, -0.21, -0.09, 0.05], "900 K": [-0.55, -0.38, -0.19, 0.0]}, "conductivity_mass_in_electron_masses": {"300 K": [3.0, 3.1, 3.1, 3.7], "600 K": [3.9, 3.9, 4.0, 4.4], "900 K": [4.8, 4.8, 4.8, 5.1]}, "seebeck_mass_in_electron_masses": {"300 K": [3.3, 3.3, 3.5, 4.6], "600 K": [4.3, 4.3, 4.3, 4.6], "900 K": [4.4, 4.4, 4.4, 4.4]}, "highest_power_factor_over_relaxation_time_1e10_W_per_m_K2_s": {"300 K": 11, "600 K": 25, "900 K": 31}, "doping_at_that_power_factor_per_cm3": {"300 K": 1e+21, "600 K": 1e+21, "900 K": 1e+21}, "seebeck_coefficient_at_that_power_factor_microvolt_per_K": {"300 K": -121, "600 K": -196, "900 K": -238}, "gap_of_these_bands_eV": 6.29}, "ground_state": {"method": "r²SCAN", "program": "dft", "energy_above_hull_meV_per_atom": 0, "magnetic_order": "none"}, "notes_on_the_results": {"notes": ["The bands are r²SCAN's, corrected by a fit to HSE06's own levels at 36 k-points. Near the edges the fit misses a point that is left out of it by about 2 meV, on average.", "The bands have a gap of 6.29 eV, against a gap of 4.98 eV in r²SCAN with spin–orbit coupling.", "Within 0.3 eV of their bottom, the conduction bands have minima at Γ (one valley), at a point near k = (0.47, −0.2, 0.17) (6 valleys, 0.20 eV higher) and at Γ (one valley, 0.26 eV higher). Here k is in the reciprocal axes of the conventional cell. Valleys with a barrier of under 15 meV between them count as one.", "The highest power factor is sought among the dopings of 10¹⁷ to 10²¹ per cm³ that give the coefficient the carriers' own sign, and leave the Fermi level within 0.5 eV of the gap. At 300, 600 and 900 K it is still rising at one of those limits."], "on_the_method": {"known_error": "In our only tests with gaps over 1 eV in r²SCAN, on three oxides and TiCoSb, whose gaps reach 2.2 eV, it fell short of all 14 measured coefficients, typically by a third."}}, "run_times": {"this_property": ["r²SCAN+SOC single point with band energies, 6 runs (20 atoms, 54 k-points): from 12 s (bands at 6 k-points) to 29 s (bands at 65 k-points) on 16 vCPUs (AMD EPYC), summing to 2.2 min.", "Gaussian-process model of a hybrid's correction to the bands, 3 runs: 2 s each on 4 vCPUs (AMD EPYC), summing to 6 s.", "HSE06+SOC single point with band energies, 3 runs (20 atoms, 3×3×3 k-mesh, light settings): from 2.0 min (bands at 9 k-points) to 2.8 min (bands at 12 k-points) on 16 vCPUs (AMD EPYC), summing to 7.1 min.", "BoltzTraP2, band interpolation and Boltzmann transport (20 atoms, 22 bands, 204 irreducible k-points): 4 s on 4 vCPUs (AMD EPYC).", "BoltzTraP2, band interpolation and search for valleys (20 atoms, 22 bands, 204 irreducible k-points): 1 s on 4 vCPUs (AMD EPYC).", "Together these used 2.5 vCPU-hours."]}}